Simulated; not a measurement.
{"formula": "Ti4Ir7Si6", "space_group": "Im-3m", "property": "orbital make-up of the electronic states", "method": {"name": "r²SCAN, with Löwdin's projections of the states", "program": "our DFT code", "known_error": "In our tests on 61 crystals, our DFT code and VASP agreed within 0.05 eV on a centre and 1 point on a share nine times in ten, but another choice of orbitals often changes a share by 10 to 60% of itself, and typically moves a centre by 0.1 eV, or by 0.3 for an early metal's d and 0.7 for a metal's p."}, "notes": ["Our DFT code projects the states on free atoms' orbitals, made orthogonal by Löwdin's method, and our own script averages over energy, so counts and shares are approximate.", "A shell's centre is the mean energy of the middle 80% of its filled states, over all its element's atoms, and its marks are the means around their 10% and 90% points. Its count includes its share of the bonds, so a formally empty shell has one too.", "Energies are from the Fermi level, and states are counted down to −12 eV, or −17 for Ti 3d and Si 3p. A shell may have gaps between its marks, so its centre is a mean and needn't be a level. Weight in a distant band can pull a mark far out, and the centre too.", "Densities of states are of both spins, and are converged to about 5%, except beside narrow peaks and in dips. Those at the Fermi level are averaged over about 0.1 eV, so beside a steep edge they take in its tail.", "The rest of the states lies in shells that aren't named, such as most elements' outer s, or in no orbital, as between the atoms. Most metals' empty p shells aren't projected on, so their neighbours' counts and shares take in part of that weight.", "These states are calculated without spin–orbit coupling, which would split Ir 5d."], "values": {"filled_shells": {"Ti 3d": {"electrons_per_atom": 2.8, "centre_eV": -2.99, "lower_mark_eV": -6.5, "upper_mark_eV": -0.7}, "Ir 5d": {"electrons_per_atom": 8.0, "centre_eV": -4.13, "lower_mark_eV": -6.9, "upper_mark_eV": -1.6}, "Si 3p": {"electrons_per_atom": 2.9, "centre_eV": -4.93, "lower_mark_eV": -8.2, "upper_mark_eV": -1.8}}, "states_at_the_fermi_level_per_eV_per_atom": 0.28, "mean_states_per_eV_per_atom_in_ranges_from_the_fermi_level": {"−1.5 to 0 eV": 0.38, "−0.3 to 0 eV": 0.17, "0 to 0.3 eV": 0.74, "0 to 1.5 eV": 1.04}, "shares_at_the_fermi_level_percent": {"Ti 3d": 63, "Ir 5d": 25, "Si 3p": 9, "the rest": 3}, "states_at_the_fermi_level_per_eV_per_atom_of_its_element": {"Ti 3d": 0.74, "Ir 5d": 0.17, "Si 3p": 0.068}}, "structure": {"cell": {"a": 7.882}, "sites": [["Ti", "8c", 0.25, 0.25, 0.25], ["Ir", "2a", 0, 0, 0], ["Ir", "12d", 0.25, 0, 0.5], ["Si", "12e", 0.3155, 0, 0]], "relaxed_in": "r²SCAN", "starting_structure": "a calculated one from the Alexandria database"}, "ground_state": {"method": "r²SCAN", "program": "our DFT code", "energy_above_hull_meV_per_atom": 39, "magnetic_order": "none"}, "notes_on_the_results": {"notes": ["Within 1.5 eV of the Fermi level the density of states, per eV and atom and averaged over about 0.1 eV, is highest (2.66) at +0.40 eV. It stays above half of that from +0.23 to +0.58 eV. Within 1.5 eV of the Fermi level it is lowest (0.038) at −0.45 eV."]}, "run_times": {"this_property": ["Our DFT code, r²SCAN single point with density of states (17 atoms, 7×7×7 k-mesh, 12×12×12 k-mesh for the density of states): 30 s on 16 vCPUs (Intel Xeon)."]}}